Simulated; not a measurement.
{"formula": "Sc2InS4", "space_group": "Fd-3m", "property": "band gap", "method": {"name": "HSE06, without phonons or spin–orbit coupling, but for the values that name the coupling", "program": "dft", "known_error": "In our tests HSE06 closed several narrow gaps, of up to 0.3 eV, and an optical one of 0.75 eV. A zero can also be false where the real crystal has a lower symmetry."}, "notes": ["The calculation keeps the crystal's symmetry, so it could miss a gap that needs orbitals or charges to order, or atoms to pair."], "structure": {"origin_choice": 2, "cell": {"a": 10.817}, "sites": [["Sc", "16c", 0, 0, 0], ["In", "8b", 0.375, 0.375, 0.375], ["S", "32e", 0.2396, 0.2396, 0.2396]], "relaxed_in": "r²SCAN", "starting_structure": "a calculated one from the Alexandria database"}, "values": {"band_gap_eV": 0.0, "band_gap_with_spin_orbit_eV": 0.0}, "ground_state": {"method": "r²SCAN", "program": "dft", "energy_above_hull_meV_per_atom": 59, "band_gap_eV": 0.0, "magnetic_order": "none"}, "notes_on_the_results": {"notes": ["When HSE06 is made self-consistent with spin–orbit coupling, there is still no gap."]}, "run_times": {"this_property": ["HSE06 single point with band energies (14 atoms, 4×4×4 k-mesh, bands at 2 k-points): 38 s on 16 vCPUs (AMD EPYC).", "r²SCAN+SOC single point with band energies (14 atoms, 5×5×5 k-mesh, with a search for the band edges over many further k-points): 14 s on 16 vCPUs (AMD EPYC).", "HSE06+SOC single point (14 atoms, 4×4×4 k-mesh): 5.8 min on 16 vCPUs (AMD EPYC).", "Together these used 1.8 vCPU-hours."]}}